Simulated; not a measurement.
{"formula": "SnS2", "space_group": "Ibam", "property": "spin–orbit splittings at the band edges", "method": {"name": "r²SCAN with spin–orbit coupling", "program": "dft", "known_error": "In our tests on 11 semiconductors with no atom heavier than tellurium, r²SCAN's split-off energies were typically 5% under the measured ones (in Carrier and Wei, arXiv:cond-mat/0403409), while its gaps are usually too narrow, and its spin splittings have had only one test against measurement (Sakano et al., arXiv:1205.3005)."}, "notes": ["The bands, and so the gap, were made self-consistent with spin–orbit coupling, with no atom moved.", "The crystal has an inversion, which with time reversal keeps every level twofold, so no band's spins are split.", "The remaining notes are on the crystal's structure and ground state.", "The gap in r²SCAN+rVV10 is typically 20 to 30% too narrow, by our tests."], "caution": "The crystal's structure or ground state is in some doubt; see the notes after the results.", "structure": {"cell": {"a": 6.323, "b": 8.541, "c": 6.447}, "sites": [["Sn", "4a", 0, 0, 0.25], ["S", "8j", 0.2159, 0.1381, 0]], "relaxed_in": "r²SCAN+rVV10", "starting_structure": "a calculated one from the Open Quantum Materials Database"}, "values": {"r²SCAN_gap_without_the_coupling_eV": 2.43, "r²SCAN_gap_with_the_coupling_eV": 2.43, "valence_top_at": "Γ", "conduction_bottom_at": "Γ", "valence_spin_splitting_meV": 0, "valence_spin_splitting_coefficient_α_eV_Å": 0, "conduction_spin_splitting_meV": 0, "conduction_spin_splitting_coefficient_α_eV_Å": 0}, "measured": ["Measured on SnS2 (hexagonal, P-3m1): band gap 2.22 eV (300 K).", "Measured on SnS2 (P-3m1): band gap 2.28 eV (single crystal, p-type, halogen-free vapor transport, 5% excess sulfur).", "Measured on SnS2 (2H polytype, hexagonal layered, P-3m1): band gap 2.25 eV (single crystal, 300 K, FTIR optical absorption)."], "ground_state": {"method": "r²SCAN+rVV10", "program": "dft", "energy_above_hull_meV_per_atom": 157, "magnetic_order": "none"}, "notes_on_the_results": {"notes": ["Without the coupling, neither edge is a threefold level that lies clear of the other bands, so no split-off energy is given.", "The remaining notes are on the crystal's structure and ground state.", "The crystal's relaxation moved far from the starting structure.", "The crystal lies 157 meV per atom above another structure of this formula, a measured one (COD 7038079) in space group P-3m1."]}, "run_times": {"this_property": ["r²SCAN single point, 2 runs (6 atoms): 8 s (4×4×4 k-mesh) and 10 s (192 k-points) on 4 vCPUs (Intel Xeon).", "r²SCAN single point with band energies, 2 runs (6 atoms, 4×4×4 k-mesh): 6 s (bands at 4 k-points) and 15 s (bands at 76 k-points) on 4 vCPUs (Intel Xeon).", "r²SCAN+SOC single point with band energies (6 atoms, 4×4×4 k-mesh, with a search for the band edges over many further k-points): 7 s on 16 vCPUs (Intel Xeon).", "Together these used 4.5 vCPU-minutes."]}}